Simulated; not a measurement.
{"formula": "LiPtIO6", "space_group": "P-31c", "property": "effective masses", "method": {"name": "r²SCAN without spin–orbit coupling or phonons, as the bare bands' conductivity masses, averaged over each edge's carriers at 300 K", "program": "The DFT code and BoltzTraP2 26.3.1"}, "notes": ["A carrier's mass is the harmonic mean over directions.", "The distance to the next band is the least at one k-point, among the states within 0.1 eV of the edge.", "Spin–orbit coupling on its heavy atoms can change the masses markedly.", "Coordinates of k are in the reciprocal axes of the conventional cell.", "The remaining notes are on the crystal's structure and ground state.", "In our tests on compounds of Rh, Ir, Pd, Pt or Au with oxygen or a halogen, the gap in r²SCAN was typically 30 to 50% narrower than HSE06's, which may itself be too wide."], "caution": "Some of these results are doubtful; see the notes after them.", "structure": {"cell": {"a": 5.131, "c": 9.262}, "sites": [["Li", "2b", 0, 0, 0], ["Pt", "2c", "1/3", "2/3", 0.25], ["I", "2d", "2/3", "1/3", 0.25], ["O", "12i", 0.0142, 0.3647, 0.6367]], "relaxed_in": "r²SCAN", "starting_structure": "a calculated one from the Alexandria database"}, "values": {"electron_mass_mₑ": 2.0, "electron_masses_by_direction_mₑ": {"in the ab plane": 1.8, "along c": 2.2}, "electron_density_of_states_mass_mₑ": 5.6, "effective_density_of_conduction_states_at_300_K_per_cm3": 3.4e+20, "conduction_bottom_at": "near k = (0.24, 0.24, 0.29)", "distance_to_the_next_conduction_band_eV": 0.06, "hole_mass_mₑ": 3.3, "hole_masses_by_direction_mₑ": {"in the ab plane": 3.3, "along c": 3.2}, "hole_density_of_states_mass_mₑ": 13, "effective_density_of_valence_states_at_300_K_per_cm3": 1.1e+21, "valence_top_at": "near k = (0.5, −0.25, 0.47)", "distance_to_the_next_valence_band_eV": 0.0}, "ground_state": {"method": "r²SCAN", "program": "dft", "energy_above_hull_meV_per_atom": 19, "magnetic_order": "none"}, "notes_on_the_results": {"notes": ["HSE06 puts the conduction bottom at Γ, so the electrons' masses may differ from these."], "on_the_method": {"known_error": "We have no test on bands as narrow as its holes', whose masses depend strongly on the functional, and whose real carriers often hop as small polarons."}}, "run_times": {"this_property": ["r²SCAN single point with band energies, 2 runs (18 atoms, 48 k-points): 9 s (bands at 2 k-points) and 16 s (bands at 40 k-points) on 4 vCPUs (Intel Xeon).", "r²SCAN single point with band energies, 4 runs (18 atoms, 48 k-points): from 8 s (bands at 236 k-points) to 27 s (bands at 320 k-points) on 16 vCPUs, summing to 67 s.", "BoltzTraP2, band interpolation and Boltzmann transport (18 atoms, 7 bands, 489 irreducible k-points): 8 s on 4 vCPUs (AMD EPYC).", "Together these used 20 vCPU-minutes."]}}